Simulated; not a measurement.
{"material": "amorphous Hf₆₄Zr₂₇Si₉ oxide", "family": "optical oxide films and glasses", "design": {"base": "Hf", "second": "Zr", "second_percent": 27, "third": "Si", "third_percent": 9, "fourth": null, "fourth_percent": 0}, "nominal_atomic_percent": {"Hf": 21.33, "O": 66.67, "Si": 3.0, "Zr": 9.0}, "method": "One cell of this glass, which learned potentials quenched from the melt and DFT then relaxed. One cell's values scatter about the glass's. Springs kept the hot anions from pairing. So fast a quench leaves more disorder than a real glass has, and the composition may really crystallise or unmix. VASP then calculated the cells in r²SCAN+rVV10 at one k-point, without spin. A cell counts as relaxed if no force is over 0.15 eV/Å. A learned potential proposes how the ions follow a strain or a field, and directions in which it slides are pinned. That can leave one cell's modulus a fifth too high. The moduli are Voigt's averages, an upper bound. Neighbours are counted within 1.32 times the cation's usual distance to its three nearest anions, and their means are over the cations. The mean bond length averages each kind of bond's median. The formation energy is from the elements' crystals and molecules, whose runs had their own cutoff and k-meshes, with no correction. The electrons' responses are plain r²SCAN's. The spectrum is of independent electrons on a finer mesh, with the empty bands raised by HSE06's shift. Tauc's line is fitted where α is 30,000 to 200,000 per cm, and no gap is given where it ends well below the cells' lowest transitions. The index is at 633 nm, from ε∞ in a finite field, with that spectrum's dispersion.", "check_against_measurements": {"summary": "Against measurements on dense films and bulk glasses of oxides and oxynitrides, this method's mean error, and its root-mean-square error in a change, were: density 1% low and 5% (45 cases); Young's modulus 18% low and 21% (29 cases); index 1% high and 3% (34 cases); dielectric constant κ 3% low and 37% (76 cases); Tauc gap 13% low and 23% (31 cases, and 1 with no value). Over amorphous materials of all sorts, they were 1% high and 2% for 50 bond lengths, and 1% high and 13% for 53 coordination numbers. No formation energy or thermal conductivity was compared.", "properties": {"density": {"bar": "met", "least_change_taken_as_resolved": "12%"}, "Young's modulus": {"bar": "missed, with an error in a change of 21% (23% among films), against a bar of 11% and 64% for predicting no change", "least_change_taken_as_resolved": "26%"}, "refractive index": {"bar": "missed, with an error in a change of 4.1% among films, against a bar of 3.5% and 19% for predicting no change", "least_change_taken_as_resolved": "7%"}, "dielectric constant κ": {"bar": "missed, with an error in a change of 37% (45% among films), against a bar of 15% and 90% for predicting no change", "least_change_taken_as_resolved": "57%"}, "Tauc gap": {"bar": "missed, with an error in a change of 23%, against a bar of 9% and 39% for predicting no change", "least_change_taken_as_resolved": "26%"}, "mean bond length": {"bar": "missed, with an error in a change of 2.7% among films, against a bar of 2% and 22% for predicting no change", "least_change_taken_as_resolved": "4%"}, "mean coordination number": {"bar": "missed, with an error in a change of 13% (15% among films), against a bar of 10% and 69% for predicting no change", "least_change_taken_as_resolved": "17%"}}}, "atoms_in_the_cell": {"Hf": 21, "O": 66, "Si": 3, "Zr": 9}, "density_g_per_cm3": 8.034, "youngs_modulus_gpa": 138.791, "mean_coordination": 6.394, "mean_bond_length_angstrom": 2.087, "formation_energy_ev_per_atom": -3.635, "static_dielectric_constant": 20.344, "refractive_index": 2.109, "tauc_gap_ev": 5.221, "bulk_modulus_gpa": 135.218, "shear_modulus_gpa": 52.219, "electronic_dielectric_constant": 4.314, "hse06_gap_between_levels_at_gamma_ev": 4.948, "failures": [], "structure_from_the_learned_potential": {"cubic_cell_side_angstrom": 10.701, "positions_angstrom": {"Hf": [[7.931, 10.546, 2.89], [8.901, 4.958, 5.346], [6.312, 9.996, 8.306], [10.621, 6.023, 2.432], [0.806, 9.846, 2.494], [3.151, 8.318, 7.133], [3.3, 2.414, 2.905], [2.217, 4.18, 5.413], [8.848, 4.989, 0.084], [5.828, 1.793, 5.549], [0.198, 1.669, 4.434], [2.95, 5.025, 0.972], [3.81, 3.313, 8.492], [0.369, 4.617, 7.952], [4.032, 7.767, 10.351], [6.767, 2.061, 10.494], [8.225, 2.959, 2.854], [9.871, 8.208, 4.94], [0.486, 10.297, 7.068], [9.453, 10.309, 10.67], [0.654, 7.832, 9.932]], "O": [[9.939, 1.181, 6.276], [9.334, 8.56, 9.597], [4.882, 7.429, 6.264], [7.326, 6.791, 1.061], [2.565, 10.298, 6.505], [7.087, 2.411, 7.05], [1.716, 7.811, 5.767], [3.504, 9.781, 0.173], [2.169, 3.098, 1.337], [5.559, 3.411, 9.553], [5.37, 0.693, 9.815], [5.94, 10.522, 6.309], [9.556, 9.684, 2.035], [4.682, 6.036, 0.569], [3.299, 5.757, 4.862], [7.518, 9.626, 0.896], [0.506, 7.878, 3.354], [2.56, 8.833, 2.387], [9.464, 1.238, 3.127], [4.134, 1.76, 7.083], [2.343, 4.24, 7.4], [6.059, 9.927, 3.413], [4.532, 3.454, 4.926], [0.389, 2.62, 8.413], [7.188, 4.007, 1.136], [0.422, 4.891, 5.851], [7.082, 1.602, 4.069], [1.485, 8.879, 8.376], [9.163, 4.027, 7.31], [10.29, 0.239, 8.723], [7.888, 5.833, 9.113], [4.217, 9.772, 8.449], [8.188, 3.167, 9.557], [4.4, 1.145, 1.886], [3.953, 1.006, 4.617], [6.162, 8.369, 9.775], [1.715, 0.861, 2.943], [0.258, 10.126, 4.649], [10.097, 6.634, 0.656], [5.02, 4.541, 7.367], [4.051, 8.848, 4.346], [10.289, 1.423, 0.383], [7.152, 8.522, 7.258], [7.789, 0.56, 9.206], [5.277, 8.383, 1.423], [7.54, 1.425, 1.496], [10.646, 6.48, 8.575], [9.524, 3.277, 4.459], [3.578, 7.098, 8.593], [4.358, 4.204, 2.291], [2.834, 1.42, 9.509], [10.618, 4.285, 10.142], [2.229, 6.943, 0.178], [1.556, 3.209, 3.839], [7.139, 5.399, 6.331], [0.635, 9.525, 0.386], [1.781, 1.93, 5.94], [1.907, 5.804, 2.593], [9.821, 8.976, 6.841], [5.847, 6.709, 3.848], [2.653, 4.178, 9.863], [9.588, 4.333, 1.946], [9.305, 6.343, 3.885], [7.121, 4.428, 3.825], [8.123, 9.022, 4.432], [9.333, 6.732, 6.27]], "Si": [[3.112, 1.028, 6.025], [6.716, 8.257, 0.631], [3.825, 0.143, 9.702]], "Zr": [[6.051, 8.682, 5.092], [4.286, 9.929, 2.439], [8.705, 7.457, 8.013], [6.061, 5.478, 2.171], [5.302, 5.404, 5.396], [6.959, 4.269, 8.064], [9.188, 1.879, 7.984], [1.031, 2.52, 10.415], [2.544, 7.48, 3.993]]}}, "structure_relaxed_by_dft": {"cubic_cell_side_angstrom": 10.567, "positions_angstrom": {"Hf": [[7.757, 10.533, 2.782], [8.691, 4.946, 5.504], [6.34, 9.951, 8.129], [10.351, 5.709, 2.539], [0.76, 10.111, 2.144], [3.117, 7.963, 6.815], [3.366, 2.503, 2.789], [2.178, 4.425, 5.005], [8.692, 4.702, 0.148], [5.775, 2.262, 5.457], [0.05, 1.644, 4.678], [2.832, 4.976, 0.713], [3.675, 3.213, 8.23], [0.54, 4.467, 7.828], [3.956, 7.753, 9.97], [6.162, 2.266, 0.36], [8.155, 3.062, 3.069], [9.938, 8.549, 5.036], [0.831, 10.401, 7.421], [9.214, 10.126, 10.528], [0.556, 7.604, 9.801]], "O": [[9.727, 0.98, 6.397], [9.13, 8.35, 9.501], [5.08, 7.548, 6.254], [7.335, 6.774, 0.999], [2.848, 9.967, 6.462], [7.055, 2.36, 7.088], [1.444, 7.896, 5.607], [3.599, 9.767, 0.269], [2.167, 3.075, 1.164], [5.223, 3.539, 9.513], [5.394, 0.82, 9.595], [5.88, 10.547, 6.196], [9.352, 9.592, 1.981], [4.566, 5.92, 0.185], [3.259, 6.161, 5.228], [7.256, 9.6, 0.836], [0.144, 7.505, 3.408], [2.295, 8.722, 2.268], [9.323, 1.301, 3.211], [4.113, 1.747, 6.849], [2.409, 4.122, 6.948], [5.917, 9.801, 3.229], [4.124, 3.622, 4.604], [0.58, 2.461, 8.06], [6.951, 4.074, 1.45], [0.342, 4.881, 5.731], [6.873, 1.611, 3.933], [1.69, 8.731, 8.433], [9.043, 3.984, 7.39], [10.408, 0.501, 9.055], [7.822, 5.715, 9.155], [4.247, 9.507, 8.459], [7.791, 3.061, 9.663], [4.824, 1.531, 1.699], [3.998, 1.045, 4.427], [6.103, 8.217, 9.556], [2.442, 0.688, 2.417], [0.436, 10.172, 4.23], [10.105, 6.234, 0.661], [5.065, 4.149, 7.019], [3.896, 8.711, 4.225], [0.065, 1.069, 0.888], [7.295, 8.594, 7.068], [7.914, 0.329, 8.934], [5.144, 8.024, 1.373], [7.701, 1.516, 1.352], [10.502, 6.343, 8.319], [9.301, 3.165, 4.744], [3.53, 6.772, 8.324], [4.237, 4.319, 2.066], [2.822, 1.335, 9.248], [10.298, 3.882, 9.828], [2.207, 6.869, 0.193], [1.559, 2.871, 3.871], [7.097, 5.725, 6.689], [0.533, 9.233, 0.314], [1.666, 1.368, 5.996], [1.844, 5.516, 2.887], [10.045, 9.077, 6.962], [5.811, 6.534, 3.762], [2.303, 4.174, 9.446], [9.63, 3.875, 1.816], [8.651, 5.405, 3.537], [6.777, 4.029, 4.761], [8.087, 9.203, 4.435], [9.186, 6.875, 5.897]], "Si": [[3.193, 0.838, 5.838], [6.597, 8.166, 0.556], [3.901, 0.14, 9.562]], "Zr": [[6.089, 8.882, 5.058], [4.028, 9.896, 2.461], [8.537, 7.231, 7.839], [5.769, 5.765, 1.914], [5.316, 5.572, 5.462], [6.815, 4.185, 8.153], [9.008, 1.901, 7.985], [0.977, 2.273, 10.196], [2.261, 7.472, 3.829]]}}, "run_times": ["melt and quench on the learned potential PET-MAD-S 1.6 (with VASP's single points, to correct its pressure), 6 runs (99 to 102 atoms): 3,005 to 9,600 s each on 4 vCPUs (AMD EPYC, Intel Xeon).", "r²SCAN+rVV10 relaxation in VASP, 6 runs (99 to 102 atoms): 366 to 2,588 s each on 16 vCPUs (AMD EPYC, Intel Xeon).", "r²SCAN response to a field in VASP, 4 runs (99 to 102 atoms): 2,023 to 4,869 s each on 16 vCPUs (AMD EPYC).", "r²SCAN+rVV10 force constants in VASP, 4 runs (99 to 102 atoms): 608 to 1,123 s each on 16 vCPUs (AMD EPYC).", "r²SCAN+rVV10 elastic constants in VASP, 6 runs (99 to 102 atoms): 1,065 to 5,858 s each on 16 vCPUs (AMD EPYC).", "HSE06 levels in VASP, 4 runs (99 to 102 atoms): 205 to 376 s each on 16 vCPUs (AMD EPYC).", "r²SCAN optical spectrum in VASP, 4 runs (99 to 102 atoms): 604 to 1,173 s each on 16 vCPUs (AMD EPYC)."]}